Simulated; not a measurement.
{"subject": "Diffusion of one Bi adatom at a B step (with a triangular microfacet) of Pt(111)", "series": ["Adatoms at a B step (with a triangular microfacet) of Pt(111), in which the adatom changes", "Bi adatoms at a B step (with a triangular microfacet) of metals' close-packed faces, in which the substrate's metal changes"], "substrate": "The cell has Pt₉₆ and one adatom, in 11.08 × 13.00 Å at 90°, and is 25.1 Å high. It was cut from the fcc crystal (a = 3.918 Å in PBEsol), with close-packed rows along x, and its lowest 48 atoms are held. The slab is the vicinal (3 3 2) face, whose straight steps have no kinks and lie only five or six rows apart. The clean slab was relaxed in each semilocal method, also from one random shake, which found nothing lower by over 0.02 eV. No other reconstruction was tried, whatever the real face does.", "method": {"PBEsol": "Plane-wave PAW in the DFT code, with a cutoff of 420 eV (the middle of a smooth one), 3 × 3 k-points centred on Γ, Gaussian smearing of 0.15 eV extrapolated to zero, and a dipole correction. Sites and saddles were run without spin, unless a test of each found a lower magnetic state. Each site and saddle is converged to 0.03 eV/Å on DFT's own forces, and each saddle's DFT curvature along its path is negative or nearly zero, unless a doubt says otherwise. Forces had an SCF tolerance of 1e-6 eV an atom, which is looser than the default. Each energy had the default, and the program's search for lower electronic states. In a magnetic slab that search keeps the order of the slab's moments.", "r²SCAN+rVV10": "Converged in the same way at its own lattice constant (+0.2%), with a cutoff of 570 eV. Its points began at PBEsol's, and it had no search of its own for other sites or paths.", "RPBE": "Converged in the same way at its own lattice constant (+1.9%), with a cutoff of 420 eV. Its points began at PBEsol's, and it had no search of its own for other sites or paths.", "search": "The learned potential PET-MAD-S v1.6.0, corrected to this case's 38 PBEsol points, proposed the structures. From 18 unlike places it found 9 sites and traced 11 paths between sites, and 3 exchanges with one surface atom, of which DFT followed the lowest if it came within about 0.6 eV of the hops. Every energy here is DFT's, but which sites a saddle joins, and the stability of each point in other directions, rest on that corrected potential.", "left_out": "The energies have no zero-point or thermal part, and no spin–orbit coupling. The cell is neutral, and the surface has no defects but those named."}, "known_errors": ["Against 5 measured barriers along steps, r²SCAN+rVV10's median error is 35% (0.27 eV), and against 10 measured Ehrlich–Schwoebel barriers it is 0.15 eV (120% of their mean size), with 0.68 eV the worst. PBEsol's are 39% and 136%, and RPBE's 30% and 98%. Always guessing the median measured value would err by 18% and 0.05 eV (44%), so both miss our marks. It was noticed afterwards that one measured descent probably counts from a trap at the step's brink. Counted so, r²SCAN+rVV10's median error falls to 0.10 eV (85%), which still misses. Real steps have kinks, at which descent can be easier. On flat faces, mostly of metals, r²SCAN+rVV10's barriers have a median error of 26% against 87 measurements, which misses our mark of 20%.", "Against 26 measured adsorption energies of metal atoms, nearly all on metals, r²SCAN+rVV10's median error is 26% (0.53 eV; always guessing the measured median gives 15%), and it binds too strongly in 21. That misses our mark of 10%.", "A harder search from other starts, begun on another potential, was made for 7 random cases of this sort (1 slower one had not ended, and may do worse). It changed none of 27 barriers by over 0.03 eV, and 1 more had a value in only one of the searches. Rearranged structures are only met by chance, and it met one over 0.1 eV below the usual search's lowest in none of those cases.", "In 4 random cases at steps, one more layer with a finer k-mesh and more vacuum changed barriers by a mean of 0.02 eV (4% of their mean size) and at most 0.05 eV, and adsorption energies by a mean of 0.01 eV (1% or less of their mean size) and at most 0.01 eV. It changed one case's Ehrlich–Schwoebel barriers by more, from +0.09 to -0.06 eV by a hop, and from -0.07 to -0.16 by exchange. Wider terraces weren't tried. "], "meanings": "An adsorption energy is from the clean slab and the free atom, and is negative where the atom binds. The terrace's hop runs along the step, between the first and second rows behind the edge's own. A barrier for descending counts from the lowest site at the brink, or from the terrace's if the brink has none. An Ehrlich–Schwoebel barrier is the descent's saddle less that of the terrace's hop. In an exchange the adatom takes the place of an atom of the edge, and pushes it out to the step's foot. Exchange on the terrace and along the foot isn't covered, though on some (100) faces it is the terrace's easier move.", "doubts": ["Some of these results are doubtful; see the notes after them."], "energies_eV": {"barrier for hopping on the terrace": {"PBEsol": 0.252, "r²SCAN+rVV10": 0.274, "RPBE": 0.237}, "barrier for hopping along the step's foot": {"PBEsol": 0.595, "r²SCAN+rVV10": 0.593, "RPBE": 0.493}, "barrier for descending by a hop": {"PBEsol": 0.589, "r²SCAN+rVV10": 0.592, "RPBE": 0.527}, "Ehrlich–Schwoebel barrier, by a hop": {"PBEsol": 0.377, "RPBE": 0.348}, "barrier for descending by exchange": {"PBEsol": 0.766, "r²SCAN+rVV10": 0.677, "RPBE": 0.669}, "Ehrlich–Schwoebel barrier, by exchange": {"PBEsol": 0.553, "RPBE": 0.49}, "energy at the step's foot, from the terrace": {"PBEsol": -0.529, "r²SCAN+rVV10": -0.505, "RPBE": -0.324}, "adsorption energy at the step's foot": {"PBEsol": -5.28, "r²SCAN+rVV10": -5.015, "RPBE": -4.088}}, "agreement_between_methods": ["The barrier for hopping along the step's foot spans 0.102 eV among these 3 methods, or 18% of their mean size.", "The adsorption energy at the step's foot spans 1.192 eV among these 3 methods, or 25% of their mean size.", "Of descent by a hop and descent by exchange, descent by a hop is lower in PBEsol, r²SCAN+rVV10 and RPBE.", "They agree on the sign of each energy that more than one of them gives."], "rates_per_second": {"about": "At 25, 100, 250 and 400 °C, for crossing one copy of that saddle from the site that its barrier counts from, by transition-state theory with no tunnelling or recrossing. Every method takes PBEsol's prefactors, which treat the adatom alone, on a held slab, as a quantum harmonic oscillator. The prefactors haven't been checked against measurements, and an error of 0.1 eV in a barrier changes a rate 49-fold at 25 °C and 5.6-fold at 400 °C.", "hopping on the terrace": {"prefactor": "1.7e12, 1.7e12, 1.7e12, 1.7e12 (from vibrations of 2.0, 2.2 and 4.3 THz at the site, and 2.6 and 4.3 THz across the saddle)", "PBEsol": "9.2e7, 6.6e8, 6.2e9, 2.2e10", "r²SCAN+rVV10": "3.9e7, 3.3e8, 3.8e9, 1.5e10", "RPBE": "1.6e8, 1.0e9, 8.7e9, 2.8e10", "fastest_over_slowest": "4.2, 3.2, 2.3, 1.9"}, "hopping along the step's foot": {"prefactor": "1.1e12, 1.1e12, 1.1e12, 1.1e12 (from vibrations of 1.6, 2.3 and 3.4 THz at the site, and 3.3 and 3.5 THz across the saddle)", "PBEsol": "9.4e1, 9.9e3, 2.0e6, 3.8e7", "r²SCAN+rVV10": "1.0e2, 1.1e4, 2.1e6, 3.9e7", "RPBE": "5.0e3, 2.4e5, 1.9e7, 2.2e8", "fastest_over_slowest": "53, 24, 9.6, 5.8"}, "descending by a hop": {"prefactor": "1.5e12, 1.5e12, 1.5e12, 1.5e12 (from vibrations of 1.9, 2.0 and 4.2 THz at the site, and 2.7 and 4.2 THz across the saddle)", "PBEsol": "1.7e2, 1.7e4, 3.2e6, 5.8e7", "r²SCAN+rVV10": "1.5e2, 1.5e4, 3.0e6, 5.5e7", "RPBE": "1.9e3, 1.1e5, 1.3e7, 1.7e8", "fastest_over_slowest": "13, 7.5, 4.2, 3.1"}, "descending by exchange": {"prefactor": "1.7e12, 1.7e12, 1.7e12, 1.7e12 (assumed to be that for hopping on the terrace, so these rates may be tenfold off or more)", "PBEsol": "1.9e-1, 7.5e1, 7.0e4, 3.1e6", "r²SCAN+rVV10": "6.0e0, 1.2e3, 5.0e5, 1.4e7", "RPBE": "8.2e0, 1.5e3, 6.0e5, 1.6e7", "fastest_over_slowest": "44, 20, 8.6, 5.3"}}, "sites_and_saddles_in_PBEsol": {"terrace site": {"nearest_neighbours_A": "3 Pt at 2.65", "distance_beyond_the_edge's_row_A": -2.98, "height_over_the_edge's_row_A": 2.28, "most_displaced_atom_of_the_slab": "Pt, by 0.12 Å", "adatom's_Bader_charge_e": 0.77, "adatom's_Hirshfeld_moment_muB": 0.0, "change_in_the_work_function_eV": -0.6, "atoms_around_the_adatom_A": "Bi 0.00 0.00 0.00; Pt -1.47 1.07 -1.92; Pt 1.47 1.07 -1.92; Pt 0.00 -1.29 -2.32; Pt 0.00 3.36 -1.73; Pt -2.81 -1.26 -2.37; Pt 2.81 -1.26 -2.37"}, "saddle on the terrace": {"energy_over_the_terrace_site_eV": 0.252, "nearest_neighbours_A": "1 Pt at 2.59, 1 Pt at 2.60, 1 Pt at 3.06, 1 Pt at 3.09", "distance_beyond_the_edge's_row_A": -3.43, "height_over_the_edge's_row_A": 2.27, "most_displaced_atom_of_the_slab": "Pt, by 0.18 Å", "adatom's_Bader_charge_e": 0.77, "adatom's_Hirshfeld_moment_muB": 0.0, "change_in_the_work_function_eV": -0.58, "adatom's_rough_share_of_the_motion_along_the_path": 0.89, "atoms_around_the_adatom_A": "Bi 0.00 0.00 0.00; Pt -0.80 -0.86 -2.31; Pt 0.73 1.61 -1.90; Pt 2.03 -0.80 -2.14; Pt -2.10 1.46 -1.73; Pt 0.66 -3.11 -2.69"}, "site at the brink": {"energy_over_the_terrace_site_eV": 0.039, "nearest_neighbours_A": "1 Pt at 2.66, 2 Pt at 2.67", "distance_beyond_the_edge's_row_A": -0.56, "height_over_the_edge's_row_A": 2.2, "most_displaced_atom_of_the_slab": "Pt, by 0.14 Å", "adatom's_Bader_charge_e": 0.68, "adatom's_Hirshfeld_moment_muB": 0.0, "change_in_the_work_function_eV": -0.53, "atoms_around_the_adatom_A": "Bi 0.00 0.00 0.00; Pt 0.00 -1.36 -2.28; Pt 1.47 1.00 -1.99; Pt -1.47 1.00 -1.99; Pt -2.80 -1.35 -2.32; Pt 2.80 -1.35 -2.32"}, "saddle of the descent by a hop": {"energy_over_the_terrace_site_eV": 0.629, "nearest_neighbours_A": "2 Pt at 2.57", "distance_beyond_the_edge's_row_A": 1.21, "height_over_the_edge's_row_A": 1.83, "most_displaced_atom_of_the_slab": "Pt, by 0.17 Å", "adatom's_Bader_charge_e": 0.67, "adatom's_Hirshfeld_moment_muB": 0.0, "change_in_the_work_function_eV": -0.55, "adatom's_rough_share_of_the_motion_along_the_path": 0.99, "atoms_around_the_adatom_A": "Bi 0.00 0.00 0.00; Pt 1.50 -0.80 -1.92; Pt -1.50 -0.80 -1.92; Pt 0.00 0.66 -3.76; Pt 0.00 -3.08 -2.31; Pt -4.19 -0.84 -2.00; Pt 4.20 -0.84 -2.00; Pt -2.78 0.69 -3.77; Pt 2.78 0.69 -3.77; Pt -1.38 3.00 -3.44; Pt 1.38 3.00 -3.44; Pt -2.78 -3.13 -2.29; Pt 2.78 -3.13 -2.29"}, "saddle of the descent by exchange": {"energy_over_the_terrace_site_eV": 0.806, "nearest_neighbours_A": "1 Pt at 2.60, 1 Pt at 2.67, 1 Pt at 2.73", "distance_beyond_the_edge's_row_A": -0.57, "height_over_the_edge's_row_A": 1.67, "most_displaced_atom_of_the_slab": "Pt, by 1.42 Å, with its neighbours 1 Pt at 2.54, 1 Bi at 2.60, 1 Pt at 2.64, 1 Pt at 2.81, 1 Pt at 2.91 Å", "adatom's_Bader_charge_e": 0.74, "adatom's_Hirshfeld_moment_muB": 0.0, "change_in_the_work_function_eV": -0.38, "adatom's_rough_share_of_the_motion_along_the_path": 0.22, "atoms_around_the_adatom_A": "Bi 0.00 0.00 0.00; Pt -0.38 2.23 -1.29; Pt 1.32 -1.40 -1.85; Pt -1.53 -1.36 -1.81; Pt 2.68 0.90 -1.48; Pt -2.88 0.96 -1.50; Pt -0.14 -0.01 -3.82"}, "site at the step's foot": {"energy_over_the_terrace_site_eV": -0.529, "nearest_neighbours_A": "1 Pt at 2.77, 2 Pt at 2.81, 2 Pt at 2.83", "distance_beyond_the_edge's_row_A": 2.53, "height_over_the_edge's_row_A": 0.23, "most_displaced_atom_of_the_slab": "Pt, by 0.19 Å", "adatom's_Bader_charge_e": 0.78, "adatom's_Hirshfeld_moment_muB": 0.0, "change_in_the_work_function_eV": -0.28, "atoms_around_the_adatom_A": "Bi 0.00 0.00 0.00; Pt 0.00 -0.98 -2.59; Pt -1.40 1.40 -1.99; Pt 1.40 1.40 -1.99; Pt -1.42 -2.37 -0.62; Pt 1.42 -2.37 -0.62; Pt -2.80 -0.90 -2.44; Pt 2.80 -0.90 -2.44; Pt 0.00 3.71 -1.69"}, "saddle along the step's foot": {"energy_over_the_terrace_site_eV": 0.065, "nearest_neighbours_A": "2 Pt at 2.61, 2 Pt at 2.97", "distance_beyond_the_edge's_row_A": 2.51, "height_over_the_edge's_row_A": 0.27, "most_displaced_atom_of_the_slab": "Pt, by 0.15 Å", "adatom's_Bader_charge_e": 0.82, "adatom's_Hirshfeld_moment_muB": 0.0, "change_in_the_work_function_eV": -0.35, "adatom's_rough_share_of_the_motion_along_the_path": 0.95, "atoms_around_the_adatom_A": "Bi 0.00 0.00 0.00; Pt 0.00 1.49 -2.14; Pt 0.00 -2.54 -0.61; Pt 1.41 -0.92 -2.45; Pt -1.41 -0.92 -2.45; Pt 2.79 1.43 -2.11; Pt -2.79 1.43 -2.11; Pt 2.80 -2.45 -0.66; Pt -2.81 -2.45 -0.66"}}, "clean_surface": {"work_function_eV": {"PBEsol": 5.6, "r²SCAN+rVV10": 5.59, "RPBE": 5.34}, "largest_Hirshfeld_moment_of_an_atom_muB": {"PBEsol": 0.0, "r²SCAN+rVV10": 0.35, "RPBE": 0.0}}, "free_atom": {"moment_muB": {"PBEsol": 3.0, "r²SCAN+rVV10": 3.0, "RPBE": 3.0}}, "notes_on_the_results": {"doubts": ["For the site at the brink, saddle of the descent by a hop, saddle of the descent by exchange, site at the step's foot, saddle along the step's foot and clean slab, the program warned in RPBE that it couldn't rule out a lower magnetic state.", "The clean slab is magnetic in r²SCAN+rVV10 (up to 0.35 μB on an atom), but not in PBEsol and RPBE. That magnetism may be an error of the functional, which its values then carry."]}, "run_times": ["r²SCAN+rVV10 relaxation of a bulk metal in the DFT code (1 atoms): 10 s on 8 vCPUs (AMD EPYC).", "r²SCAN+rVV10 relaxation of a clean slab (96 atoms): 3,255 s on 16 vCPUs (AMD EPYC).", "PBEsol relaxation of a bulk metal in the DFT code (1 atoms): 7 s on 8 vCPUs (AMD EPYC).", "PBEsol relaxation of a clean slab, 2 runs (96 atoms): 137 to 415 s each on 16 vCPUs (AMD EPYC).", "search for sites and paths on the learned potential PET-MAD-S v1.6.0 (97 atoms): 322 s on 8 vCPUs (AMD EPYC).", "PBEsol single points that steer the search in the DFT code, 7 runs (97 atoms): 10 to 17 s each on one H100.", "search for sites and paths on the learned potential PET-MAD-S v1.6.0, corrected to the DFT points so far, 3 runs (97 atoms): 376 to 906 s each on 8 vCPUs (AMD EPYC).", "PBEsol points that settle a minimum, and its search for lower states, in the DFT code, 3 runs (97 atoms): 34 to 45 s each on one H100.", "PBEsol points that settle a saddle, and its search for lower states, in the DFT code, 4 runs (97 atoms): 45 to 64 s each on one H100.", "PBEsol single point of a clean slab, with the search for lower states, in the DFT code (96 atoms): 382 s on 16 vCPUs (AMD EPYC).", "PBEsol states of a free atom in the DFT code (1 atoms): 13 s on 8 vCPUs (AMD EPYC).", "PBEsol single points for the adatom's vibrations in the DFT code, 6 runs (97 atoms): 23 to 32 s each on one H100.", "r²SCAN+rVV10 single point of a clean slab, with the search for lower states, in the DFT code (96 atoms): 2,962 s on 16 vCPUs (AMD EPYC).", "r²SCAN+rVV10 states of a free atom in the DFT code (1 atoms): 66 s on 8 vCPUs (AMD EPYC).", "r²SCAN+rVV10 points that settle a minimum, and its search for lower states, in the DFT code, 3 runs (97 atoms): 61 to 89 s each on one H100.", "r²SCAN+rVV10 points that settle a saddle, and its search for lower states, in the DFT code, 4 runs (97 atoms): 77 to 91 s each on one H100.", "RPBE relaxation of a bulk metal in the DFT code (1 atoms): 8 s on 8 vCPUs (AMD EPYC).", "RPBE relaxation of a clean slab, 2 runs (96 atoms): 187 to 917 s each on 16 vCPUs (AMD EPYC).", "RPBE single point of a clean slab, with the search for lower states, in the DFT code (96 atoms): 1,098 s on 16 vCPUs (AMD EPYC).", "RPBE states of a free atom in the DFT code (1 atoms): 14 s on 8 vCPUs (AMD EPYC).", "RPBE points that settle a minimum, and its search for lower states, in the DFT code, 3 runs (97 atoms): 41 to 91 s each on one H100.", "RPBE points that settle a saddle, and its search for lower states, in the DFT code, 4 runs (97 atoms): 50 to 88 s each on one H100."]}